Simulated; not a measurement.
{"material": "amorphous Sn₄₇Zn₃₀Zr₂₃ oxide", "nominal_atomic_percent": {"O": 62.96, "Sn": 17.41, "Zn": 11.11, "Zr": 8.52}, "how_its_cells_were_made": "The learned potential PET-MAD-S 1.6 cooled 6 melts of about 99 atoms (starting temperature 3800 to 4300 K) at 84 to 94 K/ps, with its pressure corrected to DFT's, to 45% of their starting temperature, and then to 300 K in a few ps. VASP, in r²SCAN+rVV10 without spin, then relaxed each glass's atoms and volume at 0 K. Springs kept the hot anions from pairing. So fast a quench leaves more disorder than a real glass has, and the composition may really crystallise or unmix.", "cell": "Number 2 of 6. One cell's values scatter about the glass's.", "atoms_in_the_cell": {"O": 63, "Sn": 17, "Zn": 11, "Zr": 9}, "structure": {"method": "A learned potential's quench, last relaxed in r²SCAN+rVV10 by our DFT code.", "cubic_cell_side_angstrom": 10.849, "positions_angstrom": {"O": [[4.38, 1.21, 3.01], [1.76, 8.61, 0.3], [4.66, 6.35, 2.38], [9.7, 2.78, 8.62], [4.56, 7.34, 7.55], [8.24, 2.76, 6.19], [7.68, 9.76, 9.68], [2.0, 9.04, 3.21], [7.1, 2.03, 2.87], [9.85, 4.93, 1.61], [8.18, 4.68, 3.9], [3.62, 10.1, 5.95], [4.84, 4.31, 4.61], [7.1, 9.53, 1.74], [1.32, 4.58, 0.15], [2.25, 3.05, 2.21], [9.19, 0.02, 1.74], [2.01, 4.24, 4.39], [8.77, 5.19, 6.71], [6.84, 2.0, 8.26], [0.41, 4.56, 6.9], [4.36, 3.33, 0.46], [2.87, 5.28, 7.2], [7.22, 7.22, 8.31], [6.1, 0.91, 0.27], [2.49, 3.39, 8.96], [4.07, 6.05, 10.03], [8.99, 0.03, 7.46], [10.06, 7.96, 0.46], [3.2, 6.7, 5.12], [6.52, 10.09, 7.26], [3.24, 2.69, 6.27], [2.83, 0.68, 0.44], [10.38, 10.38, 10.11], [2.23, 1.11, 4.29], [0.82, 6.5, 9.07], [9.04, 0.55, 4.59], [7.24, 7.13, 2.98], [10.17, 2.91, 3.33], [1.99, 9.4, 8.66], [0.56, 2.17, 10.5], [10.02, 8.13, 3.26], [8.96, 2.63, 0.53], [1.22, 1.02, 7.87], [0.46, 10.23, 5.5], [10.71, 5.51, 4.28], [4.88, 9.31, 9.36], [1.75, 6.43, 2.46], [6.74, 10.27, 4.57], [5.69, 4.3, 7.5], [4.31, 1.02, 8.64], [6.15, 6.54, 5.28], [8.5, 8.46, 5.86], [0.17, 2.38, 5.72], [4.85, 8.71, 3.65], [9.88, 8.17, 8.29], [6.25, 7.09, 0.26], [5.65, 1.58, 5.7], [8.95, 5.03, 9.38], [0.57, 7.4, 6.26], [6.56, 4.44, 1.82], [4.07, 9.33, 1.25], [0.83, 0.47, 2.32]], "Sn": [[5.71, 8.19, 1.84], [10.28, 0.9, 8.69], [10.19, 3.95, 10.49], [4.93, 2.38, 7.36], [8.11, 8.94, 7.82], [1.48, 5.78, 5.65], [6.25, 5.41, 3.59], [10.33, 8.59, 5.14], [4.68, 5.73, 6.31], [1.49, 2.87, 7.19], [8.37, 3.41, 2.27], [3.16, 9.79, 10.3], [3.25, 7.51, 3.33], [2.5, 2.69, 0.15], [5.54, 7.34, 9.3], [2.41, 5.4, 9.22], [0.43, 8.43, 9.67]], "Zn": [[5.04, 5.15, 0.73], [1.96, 10.28, 6.81], [6.87, 8.31, 4.67], [4.73, 9.23, 7.13], [0.65, 8.12, 1.92], [4.87, 10.77, 4.66], [5.57, 2.14, 1.6], [10.48, 1.1, 0.94], [9.13, 6.42, 2.93], [7.66, 0.2, 2.97], [9.92, 6.22, 7.95]], "Zr": [[7.57, 0.76, 5.99], [0.09, 1.02, 4.18], [0.92, 4.61, 2.58], [7.9, 3.86, 7.93], [2.74, 10.82, 2.5], [9.67, 3.95, 5.32], [3.42, 2.75, 4.12], [8.7, 9.43, 0.55], [6.16, 0.35, 9.37]]}}, "density": {"method": "The volume that VASP's r²SCAN+rVV10 gave after the learned potential's quench.", "known_error": "It was 4% from the measured density (root mean square) in 45 oxide glasses and dense films.", "g_per_cm3": 5.94}, "thermal_conductivity": {"method": "Calculated by the harmonic theory of Allen and Feldman, in r²SCAN+rVV10 without spin, by our plane-wave PAW DFT code. That relaxed the cell's atoms again at its volume, to 0.003 eV/Å, and found its force constants by perturbation theory, at 500 eV and Γ. They were interpolated to 4×4×4 wavevectors, with the long-ranged forces of the Born charges. A mode's diffusivity sums its couplings to the others by the heat flux, and we gave that sum's delta function a Gaussian's standard deviation of 1 meV, which is four spacings of the lower half of the modes. The modes have Bose–Einstein statistics, and the structure is frozen at every temperature. Anharmonicity, the long free paths of sound waves, any electrons' heat and a film's interfaces are left out.", "known_error": "It usually reads low, and it failed its check on films. For about 55 bulk oxide glasses at room temperature, it gave a median 0.8 of the measured value, and 0.65 to 1.1 for eight in ten. About a quarter of those were measured as diffusivities, which we multiplied by our own heat capacities. For 19 oxide and nitride films the median was 0.8 too, but that range was 0.5 to 1.6, and it predicted the changes between one laboratory's films no better than assuming none. In–Zn and In–Ga–Zn oxides read 0.45 to 0.75, and no oxide of Hf or Zr could be checked. Other temperatures are nearly unchecked, and the cold values can be much lower still, as Si₃N₄'s was at 100 K.", "at_300_k_w_per_m_k": 0.828, "along_x_y_and_z_at_300_k_w_per_m_k": [0.876, 0.798, 0.811], "by_temperature_w_per_m_k": {"100 K": 0.451, "150 K": 0.6, "200 K": 0.704, "250 K": 0.777, "300 K": 0.828, "400 K": 0.891, "500 K": 0.926, "600 K": 0.946}}, "dielectric_response": {"method": "Perturbation theory in r²SCAN+rVV10 by our DFT code, on a shifted 2×2×2 mesh, with the ions' part from the harmonic modes at Γ. One soft mode can dominate that part in a cell.", "known_error": "These weren't themselves checked against measurements. In 356 oxide cells both constants were a median 2% above those of a method in VASP, whose static constant erred by about 25% against measured oxides. That one was 1.6 to 1.8 times too high for five of nine films with much La or Zr, and only 0.4 to 0.6 of the four highest measured constants, those of Nb₂O₅, SrTa₂O₆, LaLuO₃ and a bismuth borate.", "electronic_dielectric_constant": 4.25, "static_dielectric_constant": 16.4, "mean_born_charges_e": {"O": -2.17, "Sn": 3.99, "Zn": 2.29, "Zr": 4.88}}, "run_times": ["r²SCAN+rVV10 relaxation, perturbation theory with a field and Allen–Feldman sums in our DFT code (100 atoms): 617 s on 16 vCPUs (AMD EPYC)."]}